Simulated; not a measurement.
{"formula": "MnNb2S6", "space_group": "C2/m", "property": "one free layer's structure and bands, and the energy to peel it off the crystal", "method": {"name": "r²SCAN+rVV10, with HSE06 for the gap that is marked so", "program": "dft", "known_error": "Layers with moments or a Hubbard U are all but untested against measurement, and in our tests of r²SCAN+rVV10 on others its exfoliation energies lay within the wide scatter of measurements for three crystals and 35% under the one measurement for a fourth, the gaps of 11 monolayers were on average a fifth narrower than tunnelling spectra give on a substrate (which itself narrows them), and the ionisation energies of three dichalcogenides were within 0.15 eV of the usual values on a substrate, so that with the narrow gaps their affinities came out 0.4 to 0.6 eV too large, while wide-gap BN's ionisation energy was 1.5 eV too small. Those tests were all without HSE06."}, "notes": ["The gap is called direct or indirect in the zone of the layer's magnetic cell.", "Here k is in the reciprocal vectors of the layer's cell.", "The layer's values leave out spin–orbit coupling.", "The free layer keeps the order of spins that it has within the crystal, and no other was tried.", "The shortest contact between the crystal's layers is S–S.", "The layer was relaxed with about 14 Å of vacuum between its images, keeping its symmetry, and wasn't tested for distortions or unstable vibrations. Its cell is converged to about 0.3% by its stress, with any steps made between relaxations in fixed cells.", "The space group and the ground state are the bulk crystal's, as are the sizes of the errors in the later notes, though their warnings about the method hold for the layer too.", "The remaining notes are on the crystal's structure and ground state.", "r²SCAN+rVV10 can choose the wrong magnetic order, or give one to a crystal that really has none."], "caution": "Some of these results are doubtful; see the notes after them.", "values": {"exfoliation_energy_meV_per_Å2": 21.5, "exfoliation_energy_meV_per_atom": 70, "layer_band_gap_eV": 0.2, "layer_gap_is_direct": null, "layer_least_direct_gap_eV": 0.23, "layer_least_direct_gap_at": "Γ", "layer_band_gap_hse06_eV": 0.19, "layer_ionisation_energy_eV": 5.94, "layer_electron_affinity_eV": 5.75, "layer_magnetic_order": "antiferromagnetic", "layer_thickness_between_outermost_nuclei_Å": 3.62, "layer_strain_when_freed_percent": {"least": -0.3, "greatest": 0.0}, "layer_spacing_in_the_crystal_Å": 5.95, "shortest_contact_between_layers_Å": 3.4}, "structure": {"free_layer": {"layer_group_in_its_standard_setting": "c2/m11", "cell": {"a": 6.583, "b": 9.068, "gamma": 100.45}, "columns": ["element", "x", "y", "height_Å", "moment_within_its_sphere_μB"], "atoms": [["Mn", 0.0, 0.0, 0.0, 3.07], ["Mn", 0.5, 0.0, 0.0, -3.07], ["Nb", 0.1761, 0.7037, -0.42, 0.0], ["Nb", 0.6761, 0.7037, -0.42, 0.0], ["Nb", 0.3239, 0.2963, 0.42, 0.0], ["Nb", 0.8239, 0.2963, 0.42, 0.0], ["S", 0.4614, 0.8452, -1.809, 0.03], ["S", 0.9614, 0.8452, -1.809, -0.03], ["S", 0.0521, 0.2087, -1.308, -0.04], ["S", 0.5521, 0.2087, -1.308, 0.04], ["S", 0.3796, 0.5181, -1.275, -0.01], ["S", 0.8796, 0.5181, -1.275, 0.01], ["S", 0.1204, 0.4819, 1.275, 0.01], ["S", 0.6204, 0.4819, 1.275, -0.01], ["S", 0.4479, 0.7913, 1.308, 0.04], ["S", 0.9479, 0.7913, 1.308, -0.04], ["S", 0.0386, 0.1548, 1.809, -0.03], ["S", 0.5386, 0.1548, 1.809, 0.03]], "relaxed_in": "r²SCAN+rVV10"}, "bulk_crystal": {"cell": {"a": 12.068, "b": 3.291, "c": 9.931, "beta": 117.37}, "sites": [["Mn", "2a", 0, 0, 0], ["Nb", "4i", 0.3208, 0, 0.7106], ["S", "4i", 0.0063, 0, 0.2331], ["S", "4i", 0.2121, 0, 0.1227], ["S", "4i", 0.3367, 0, 0.458]], "relaxed_in": "r²SCAN+rVV10", "starting_structure": "a calculated one from the Alexandria database"}}, "ground_state": {"method": "r²SCAN+rVV10", "program": "dft", "energy_above_hull_meV_per_atom": 77, "magnetic_order": "antiferromagnetic"}, "notes_on_the_results": {"notes": ["The layer's gap comes out indirect, with its valence top at k = (0.5, 0) and its conduction bottom at Γ, but by under 0.1 eV, too little for the method to settle.", "In HSE06, by the DFT code, at the same positions and without spin–orbit coupling, the layer's gap is 0.19 eV. The crystal's gap in HSE06 is 0.10 eV.", "The cell given is the layer's magnetic one, with 2 times the area of its chemical cell.", "The remaining notes are on the crystal's structure and ground state.", "Calculated moments can open a gap as narrow as this crystal's in one that is really a metal, as r²SCAN's do in TaSe₂, though a real gap may also be wider."]}, "run_times": {"this_property": ["r²SCAN+rVV10 single point, 13 runs (18 atoms, spin-polarised): from 11 s (20 k-points, cell with vacuum) to 22 s (140 k-points) on 16 vCPUs (AMD EPYC), summing to 3.8 min.", "r²SCAN+rVV10 relaxation in a fixed cell, 5 runs (18 atoms, 20 k-points, spin-polarised, cell with vacuum): from 15 s to 21 s (both of those: 5 steps) on 16 vCPUs (AMD EPYC), summing to 91 s.", "r²SCAN+rVV10 single point with band energies, 2 runs (18 atoms, 20 k-points, spin-polarised, cell with vacuum): 31 s (bands at 38 k-points) and 66 s (bands at 82 k-points) on 16 vCPUs (AMD EPYC).", "HSE06 single point with band energies, 3 runs (18 atoms, 6 k-points, spin-polarised, cell with vacuum): from 29 s (bands at 2 k-points) to 46 s (bands at 8 k-points) on 32 vCPUs, summing to 1.8 min.", "HSE06 single point with band energies, 2 runs (18 atoms, 24 k-points, bands at 3 k-points, spin-polarised): 41 to 62 s each on 16 vCPUs (AMD EPYC).", "PBEsol+U single point, 2 runs (18 atoms, 4 k-points, spin-polarised, cell with vacuum): 15 to 24 s each on 4 vCPUs (AMD EPYC).", "PBEsol+U search for the lowest filling of the orbitals, 2 runs (18 atoms, spin-polarised, light settings): 1.7 min (4 k-points, cell with vacuum) and 2.1 min (8 k-points) on 4 vCPUs (AMD EPYC).", "PBEsol+U single point, 2 runs (18 atoms, 8 k-points, spin-polarised): 9 to 21 s each on 4 vCPUs (AMD EPYC).", "HSE06 single point with band energies, 2 runs (18 atoms, 24 k-points, spin-polarised): 67 s (bands at 14 k-points) and 93 s (bands at 15 k-points) on 16 vCPUs (AMD EPYC).", "Together these used 4.3 vCPU-hours."]}}